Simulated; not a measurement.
{"formula": "Ag4CuPd3O8", "space_group": "C2/m", "property": "magnetic ground state among collinear orders", "method": {"name": "r²SCAN+U (U = 3 eV on Cu)", "program": "dft", "known_error": "It can choose the wrong order, or give one to a crystal that really has none, and on three antiferromagnets of divalent Cu in our tests, r²SCAN with a U made the strongest coupling 1.3 to 1.9 times the measured one. Its competing phases and elements may have used any of our builds. Put on one zero, their energies agreed within 0.13 meV per atom in nine of ten, but about one magnetic run in fifty ended in another state."}, "notes": ["The moments are spins alone, and a site's is that within a sphere whose radius is about 0.4 of its atom's shortest bond.", "A label such as Ag2 counts that element's sites, in the structure's order."], "caution": "Some of these results are doubtful; see the notes after them.", "values": {"magnetic_order": "ferrimagnetic", "kind_of_order_is_decided_in_this_method": true, "net_moment_μB_per_formula_unit": 0.86, "magnetisation_T": 0.048, "site_moments_μB": {"Ag2": 0.05, "Ag3": 0.25, "Cu": -0.65, "Pd2": 0.12, "O1": 0.04, "O2": 0.22, "O3": 0.03}, "spin_polarisation_at_fermi_level_percent": -55, "list_of_orders": [{"order": "the ground state's order (spins opposed in none of the Ag3–Ag3 pairs at 3.08 Å, all of the Ag3–Cu pairs at 3.34 Å and none of the Ag3–Ag3 pairs at 5.78 Å)", "energy_meV_per_magnetic_atom": 0}, {"order": "parallel spins", "energy_meV_per_magnetic_atom": 19.8}, {"order": "spins opposed in none of the Ag3–Ag3 pairs at 3.08 Å, all of the Ag3–Cu pairs at 3.34 Å and all of the Ag3–Ag3 pairs at 5.78 Å", "energy_meV_per_magnetic_atom": 21}]}, "structure": {"cell": {"a": 11.555, "b": 6.155, "c": 7.833, "beta": 131.25}, "sites": [["Ag", "2a", 0, 0, 0], ["Ag", "2b", 0, 0.5, 0], ["Ag", "4e", 0.25, 0.25, 0], ["Cu", "2c", 0, 0, 0.5], ["Pd", "2d", 0, 0.5, 0.5], ["Pd", "4f", 0.25, 0.25, 0.5], ["O", "4i", 0.1103, 0, 0.3301], ["O", "4i", 0.4211, 0, 0.1764], ["O", "8j", 0.1496, 0.2478, 0.6332]], "relaxed_in": "r²SCAN+U (U = 3 eV on Cu)", "starting_structure": "a calculated one from the Alexandria database"}, "ground_state": {"method": "r²SCAN+U", "program": "dft", "energy_above_hull_meV_per_atom": 62}, "notes_on_the_results": {"notes": ["By their coarse meshes of k-points, the list's energies can be several meV off.", "The polarisation is averaged over about 0.1 eV, and is negative since it favours the minority spin.", "This is the lowest state found from 16 collinear starts. The list's distances and energies, per Cu, are from rougher runs with fewer k-points, on the structure relaxed from parallel spins. With the two compared states relaxed and with the full k-points, this state lies 15.6 meV per Cu below parallel spins. The list leaves out further states, from +37 up.", "The electrons with a U may settle in several states, and this is the lowest that a search found in this cell.", "It isn't a half-metal: the majority spin has a gap of 0.47 eV, but the Fermi level lies 0.14 eV below it.", "The crystal comes out as a metal with its U, which suits insulators: a U favours moments, and an order of charges or orbitals that would open a gap can be missed."]}}